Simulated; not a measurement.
{"formula": "Sr3Te2S", "space_group": "P-3m1", "property": "orbital make-up of the electronic states", "method": {"name": "r²SCAN+rVV10, with Löwdin's projections of the states", "program": "our DFT code", "known_error": "In our tests on 61 crystals, our DFT code and VASP agreed within 0.05 eV on a centre and 1 point on a share nine times in ten, but another choice of orbitals often changes a share by 10 to 60% of itself, and typically moves a centre by 0.1 eV, or by 0.3 for an early metal's d and 0.7 for a metal's p."}, "notes": ["Our DFT code projects the states on free atoms' orbitals, made orthogonal by Löwdin's method, and our own script averages over energy, so counts and shares are approximate.", "A shell's centre is the mean energy of the middle 80% of its filled states, over all its element's atoms, and its marks are the means around their 10% and 90% points. Its count includes its share of the bonds, so a formally empty shell has one too.", "Energies are from the valence-band top, and states are counted down to −17 eV. A shell may have gaps between its marks, so its centre is a mean and needn't be a level. Weight in a distant band can pull a mark far out, and the centre too.", "The shares of the highest filled and the lowest empty state are means over any states that are degenerate with them. Those within 0.3 eV can differ, since a flatter band nearby can outweigh that state.", "The rest of the states lies in shells that aren't named, such as most elements' outer s, or in no orbital, as between the atoms. Most metals' empty p shells aren't projected on, so their neighbours' counts and shares take in part of that weight.", "The empty d shell of Sr is projected on for the shares, and not for the counts.", "The d shell of Sr is wide enough to take in part of the neighbours' states, so its weight in the filled states can be too high.", "These states are calculated without spin–orbit coupling, which would split Te 5p.", "The remaining notes are on the crystal's structure and ground state.", "The gap in r²SCAN+rVV10 is typically 20 to 30% too narrow, by our tests.", "With spin–orbit coupling a gap in r²SCAN+rVV10 is usually too narrow, so it needn't be nearer the real one than the gap without."], "values": {"filled_shells": {"Te 5s": {"electrons_per_atom": 1.8, "centre_eV": -9.75, "lower_mark_eV": -9.9, "upper_mark_eV": -9.6}, "Te 5p": {"electrons_per_atom": 5.4, "centre_eV": -1.31, "lower_mark_eV": -2.3, "upper_mark_eV": -0.6}, "S 3p": {"electrons_per_atom": 5.4, "centre_eV": -2.04, "lower_mark_eV": -2.7, "upper_mark_eV": -1.3}}, "shares_within_0.3_eV_of_the_valence_band_top_percent": {"Te 5p": 85, "Sr 4d": 9, "S 3p": 4, "the rest": 1}, "shares_within_0.3_eV_of_the_conduction_band_bottom_percent": {"Sr 4d": 94, "Te 5p": 2, "S 3p": 1, "the rest": 3}, "shares_of_the_highest_filled_state_percent": {"Te 5p": 88, "S 3p": 7, "Sr 4d": 3, "the rest": 1}, "shares_of_the_lowest_empty_state_percent": {"Sr 4d": 97, "the rest": 3}}, "structure": {"cell": {"a": 4.55, "c": 11.216}, "sites": [["Sr", "1a", 0, 0, 0], ["Sr", "2d", "1/3", "2/3", 0.3537], ["Te", "2d", "1/3", "2/3", 0.8233], ["S", "1b", 0, 0, 0.5]], "relaxed_in": "r²SCAN+rVV10", "starting_structure": "a calculated one from the Open Quantum Materials Database"}, "ground_state": {"method": "r²SCAN+rVV10", "program": "our DFT code", "energy_above_hull_meV_per_atom": 37, "magnetic_order": "none"}, "run_times": {"this_property": ["Our DFT code, r²SCAN+rVV10 single point with density of states, 2 runs (6 atoms, 147 k-points, 980-point k-mesh for the density of states): 9 to 12 s each on 16 vCPUs.", "Of these, the runs added for the analysis of the shells (methods run: r²SCAN+rVV10) used 2.4 vCPU-minutes.", "Of these, the runs added for the analysis of the band edges (methods run: r²SCAN+rVV10) used 3.2 vCPU-minutes.", "A calculation may also rest on runs that weren't added for it."]}}